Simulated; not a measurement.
{"formula": "AgAl5Te8", "space_group": "F-43m", "property": "relaxed structure and formation energy", "method": {"name": "r²SCAN+rVV10", "program": "dft"}, "notes": ["A learned potential took the relaxation's first steps, and DFT finished it. No distortion of lower symmetry was looked for, except any that an order of spins or orbitals brings, so the crystal may be unstable against one.", "The values with spin–orbit coupling rest on a further run, with no atom moved. All the others leave it out.", "The hull is built from a list of measured and predicted phases of these elements, in the same method. Most of those were relaxed by a learned potential and then loosely by DFT, which in a few left the potential's cell as it was.", "In our tests the cohesive energies of 22 transition metals missed by 0.4 eV per atom on average, and a compound carries its elements' errors in proportion.", "A label such as Al1 counts that element's sites, in the structure's order.", "The formation energy is relative to fcc Ag, fcc Al and trigonal Te.", "r²SCAN+rVV10 puts Cu's and Ag's filled d levels too high, so such a compound's gap is typically 0.6 to 1.1 eV too narrow, and can close."], "caution": "Some of these results are doubtful; see the notes after them.", "values": {"formation_energy_eV_per_atom": -0.422, "energy_above_hull_meV_per_atom": 68, "cohesive_energy_eV_per_atom": 3.42, "band_gap_eV": 0.41, "gap_is_direct": false, "least_direct_gap_eV": 0.6, "density_g_per_cm3": 5.37, "volume_Å3_per_atom": 27.92, "magnetic_order": "none", "formation_energy_with_spin_orbit_eV_per_atom": -0.414, "band_gap_with_spin_orbit_eV": 0.34, "least_direct_gap_with_spin_orbit_eV": 0.44, "dimensions_of_bonding": 3, "is_polar": false, "nearest_neighbours_Å": {"Ag–Te": 2.69, "Al–Te": 2.69}, "neighbours": {"Ag": "4 Te at 2.69 Å [AgTe₄ tetrahedron]", "Al1": "4 Te at 2.69 Å [AlTe₄ tetrahedron]", "Al2": "6 Te (3 at 2.72 and 3 at 2.89 Å) [AlTe₆ octahedron, angles 83 to 94°]", "Te1": "4 Al (1 at 2.69 and 3 at 2.89 Å)", "Te2": "1 Ag at 2.69 Å and 3 Al at 2.72 Å"}, "shortest_distances_of_other_pairs_Å": {"Al–Al": 3.88}, "lowest_mixture_of_other_formulas": [{"formula": "Al2Te3", "space_group": "P2_1/c", "share_of_atoms": 0.714, "formation_energy_eV_per_atom": -0.526, "structure_is_from": "the Materials Project"}, {"formula": "AgAlTe2", "space_group": "I-42d", "share_of_atoms": 0.286, "formation_energy_eV_per_atom": -0.398, "structure_is_from": "the Materials Project"}], "energy_above_that_mixture_meV_per_atom": 68}, "structure": {"cell": {"a": 11.607}, "sites": [["Ag", "4a", 0, 0, 0], ["Al", "4c", 0.25, 0.25, 0.25], ["Al", "16e", 0.6318, 0.6318, 0.6318], ["Te", "16e", 0.3837, 0.3837, 0.3837], ["Te", "16e", 0.8661, 0.8661, 0.8661]], "relaxed_in": "r²SCAN+rVV10", "before_relaxation": {"source": "a calculated one from the Alexandria database", "space_group": "F-43m", "cell": {"a": 11.737}, "sites": [["Ag", "4a", 0, 0, 0], ["Al", "4c", 0.25, 0.25, 0.25], ["Al", "16e", 0.6318, 0.6318, 0.6318], ["Te", "16e", 0.3844, 0.3844, 0.3844], ["Te", "16e", 0.8657, 0.8657, 0.8657]]}}, "notes_on_the_results": {"notes": ["With a gap as narrow as this crystal's, r²SCAN+rVV10 can put the wrong valley lowest, as it does in Ge.", "Through its 4 Te, Ag shares corners with 12 Al. Through its 4 Te, Al1 shares corners with 12 Al (Al–Te–Al 120°). Through its 6 Te, Al2 shares edges with 6 Al, and corners with 3 Ag and 3 Al (Al–Te–Al 120°).", "Another structure of this formula, one built by analogy with a form of AgIn₅Te₈, in space group C2, lies 66 meV per atom below the crystal. That structure has a formation energy of −0.488 eV per atom and 31.1 Å³ per atom, and is listed with 14 atoms in its primitive cell. On its own mesh of k-points, that structure's gap is 1.2 eV in r²SCAN+rVV10.", "No moments survive from a start with parallel spins.", "The band gap is indirect, from a point near k = (0.49, 0.49, 0) to Γ. The least direct gap lies at Γ. Here k is in the reciprocal axes of the conventional cell."], "on_the_method": {"known_error": "On compounds with a large volume per atom in our tests, it missed measured formation enthalpies by 0.06 eV per atom and volumes by 1.7% on average. Its competing phases and elements may have used any of our builds. Put on one zero, their energies agreed within 0.13 meV per atom in nine of ten, but about one magnetic run in fifty ended in another state."}}, "run_times": {"relaxation_and_ground_state": ["The learned potential PET-MAD, first guess at the structure, which DFT may not use (14 atoms): 12 s on 4 vCPUs (AMD EPYC).", "r²SCAN+rVV10 single point, 4 runs (14 atoms): from 12 s (3×3×3 k-mesh) to 22 s (3×3×3 k-mesh, spin-polarised) on 4 vCPUs (Intel Xeon), summing to 74 s.", "r²SCAN+rVV10 relaxation (14 atoms, 4×4×4 k-mesh, 7 steps): 7 s on 16 vCPUs (AMD EPYC).", "r²SCAN+rVV10 single point with band energies (14 atoms, 4×4×4 k-mesh, bands at 33 k-points): 12 s on 16 vCPUs (Intel Xeon).", "r²SCAN+rVV10 single point with band energies, 2 runs (14 atoms, 4×4×4 k-mesh): 30 s (bands at 11 k-points) and 39 s (bands at 19 k-points) on 4 vCPUs (Intel Xeon).", "r²SCAN+rVV10+SOC single point with band energies (14 atoms, 3×3×3 k-mesh, bands at 8 k-points): 19 s on 16 vCPUs (Intel Xeon).", "Together these used 20 vCPU-minutes."]}}